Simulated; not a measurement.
{"formula": "Au2SiS3", "space_group": "Cmc2_1", "property": "phonon spectrum", "method": {"name": "harmonic phonons by finite displacements in r²SCAN+rVV10", "program": "Our DFT code for the forces and phonopy 4.13 for the interpolation, with our own scripts for the force constants and sums", "known_error": "In our tests of r²SCAN, 11 of 136 crystals with a measured structure had an imaginary mode, and in 7 crystals whose lowest mode was at 20i to 73i cm⁻¹, VASP's lay within 9 cm⁻¹ of it."}, "notes": ["The force constants are from frozen waves at 6 distinct wavevectors, on a superlattice that is at least 11 Å across.", "The LO–TO splitting is from Born charges and ε∞ found by perturbation theory in our DFT code with r²SCAN.", "The optical frequencies at Γ are without the shift of the longitudinal modes.", "The zone's boundary is listed only where a wave doubles the cell.", "The dispersion's lines are in the reciprocal axes of the conventional cell, and run from Γ up to the wave that doubles the primitive cell. A point with * is interpolated, which is least sure for the lowest branches, and can make a real mode imaginary. At ζ = 0 the longitudinal modes have their shift for that direction.", "A negative frequency is an imaginary one.", "Wavevectors q are in the reciprocal axes of the conventional cell.", "The values leave out spin–orbit coupling.", "The remaining notes are on the crystal's structure and ground state.", "The gap in r²SCAN+rVV10 is typically 20 to 30% too narrow, by our tests.", "With spin–orbit coupling a gap in r²SCAN+rVV10 is usually too narrow, so it needn't be nearer the real one than the gap without."], "caution": "Some of these results are doubtful; see the notes after them.", "values": {"has_imaginary_modes": true, "most_imaginary_frequency_cm-1": -22, "most_imaginary_at": "q = (1/2, 1/2, 0)", "highest_frequency_cm-1": 559, "optical_frequencies_at_gamma_cm-1": [36, 46, 54, 58, 59, 63, 73, 78, 80, 83, 102, 121, 126, 136, 163, 222, 247, 270, 288, 294, 296, 318, 322, 322, 324, 356, 403, 462, 469, 519, 522, 525, 543], "highest_longitudinal_frequency_at_gamma_cm-1": 559, "frequencies_at_zone_boundary_cm-1": {"q = (1/2, 1/2, 0)": [-22, 28, 36, 38, 47, 48, 54, 59, 64, 64, 73, 77, 78, 108, 121, 132, 144, 161, 218, 249, 273, 282, 294, 303, 313, 319, 321, 326, 352, 413, 467, 470, 514, 523, 548, 558], "q = (1, 0, 0)": [22, 31, 31, 34, 42, 47, 57, 60, 65, 70, 77, 79, 86, 102, 115, 127, 142, 166, 225, 239, 282, 282, 283, 305, 317, 318, 323, 326, 359, 402, 461, 469, 517, 525, 527, 559], "q = (1, 0, 1/2)": [24, 24, 44, 44, 51, 51, 53, 53, 57, 57, 65, 65, 97, 97, 136, 136, 170, 170, 211, 211, 280, 280, 289, 289, 319, 319, 324, 324, 384, 384, 477, 477, 533, 533, 534, 534], "q = (0, 0, 1/2)": [31, 31, 37, 37, 50, 50, 52, 52, 59, 59, 68, 68, 93, 93, 137, 137, 169, 169, 211, 211, 281, 281, 286, 286, 319, 319, 324, 324, 385, 385, 481, 481, 530, 530, 533, 533], "q = (1/2, 1/2, 1/2)": [36, 36, 45, 45, 49, 49, 55, 55, 60, 60, 66, 66, 88, 88, 133, 133, 173, 173, 211, 211, 280, 280, 290, 290, 318, 318, 325, 325, 385, 385, 478, 478, 531, 531, 533, 533]}, "dispersion_cm-1": {"(ζ, 0, 0)": {"ζ = 0": [0, 0, 0, 36, 46, 54, 58, 59, 63, 73, 78, 80, 84, 102, 121, 126, 137, 163, 222, 247, 270, 288, 295, 296, 317, 322, 324, 324, 356, 403, 462, 469, 519, 522, 525, 557], "ζ = 1/2*": [16, 19, 23, 35, 47, 49, 59, 60, 63, 72, 76, 81, 84, 102, 116, 127, 139, 165, 224, 242, 275, 286, 287, 303, 317, 321, 322, 325, 359, 403, 462, 469, 518, 524, 525, 557], "ζ = 1": [22, 31, 31, 34, 42, 47, 57, 60, 65, 70, 77, 79, 86, 102, 115, 127, 142, 166, 225, 239, 282, 282, 283, 305, 317, 318, 323, 326, 359, 402, 461, 469, 517, 525, 527, 559]}, "(0, ζ, 0)": {"ζ = 0": [0, 0, 0, 36, 46, 54, 58, 59, 63, 73, 78, 81, 83, 102, 121, 126, 136, 163, 222, 248, 270, 288, 294, 296, 317, 322, 324, 324, 356, 405, 469, 469, 519, 525, 543, 559], "ζ = 1/2*": [-18, 28, 36, 38, 46, 47, 57, 59, 63, 64, 73, 77, 78, 108, 121, 132, 145, 161, 218, 250, 271, 285, 292, 303, 313, 320, 321, 326, 352, 413, 467, 471, 515, 523, 550, 558], "ζ = 1": [22, 31, 31, 34, 42, 47, 57, 60, 65, 70, 77, 79, 86, 102, 115, 127, 142, 166, 225, 239, 282, 282, 283, 305, 317, 318, 323, 326, 359, 402, 461, 469, 517, 525, 527, 559]}, "(0, 0, ζ)": {"ζ = 0": [0, 0, 0, 36, 46, 54, 58, 59, 63, 73, 78, 80, 83, 102, 121, 126, 136, 163, 222, 247, 270, 288, 294, 300, 317, 322, 322, 324, 357, 403, 462, 492, 519, 522, 526, 543], "ζ = 1/4*": [20, 34, 35, 39, 43, 48, 58, 58, 59, 62, 65, 78, 90, 97, 130, 137, 147, 165, 212, 234, 273, 288, 290, 293, 318, 320, 323, 324, 369, 397, 470, 489, 522, 527, 530, 539], "ζ = 1/2": [31, 31, 37, 37, 50, 50, 52, 52, 59, 59, 68, 68, 93, 93, 137, 137, 169, 169, 211, 211, 281, 281, 286, 286, 319, 319, 324, 324, 385, 385, 481, 481, 530, 530, 533, 533]}}, "density_of_states": {"bin_width_cm-1": 40, "percent_of_modes": [8, 25, 5, 8, 3, 5, 4, 13, 7, 3, 1, 5, 2, 10], "percent_imaginary": 0.2}, "mean_frequency_cm-1": null, "zero_point_energy_meV_per_atom": null, "vibrational_entropy_J_per_K_mol_atoms": null, "isochoric_heat_capacity_J_per_K_mol_atoms": null}, "structure": {"cell": {"a": 11.635, "b": 7.799, "c": 5.9}, "sites": [["Au", "8b", 0.1338, 0.0064, 0], ["Si", "4a", 0, 0.3621, 0.3359], ["S", "4a", 0, 0.3838, 0.7034], ["S", "8b", 0.1561, 0.2297, 0.2591]], "relaxed_in": "r²SCAN+rVV10", "starting_structure": "a calculated one from the Alexandria database"}, "ground_state": {"method": "r²SCAN+rVV10", "program": "our DFT code", "energy_above_hull_meV_per_atom": 67, "magnetic_order": "none"}, "notes_on_the_results": {"notes": ["There are imaginary modes at 1 of the 6 wavevectors that were calculated. The lowest calculated mode is 22i cm⁻¹ at q = (1/2, 1/2, 0). It has 51% of its kinetic energy on S and 42% on Au. S moves furthest. So the crystal would probably distort at 0 K, unless zero-point motion prevents it. Heat can make such a structure stable, which harmonic phonons can't show.", "The sums over the modes don't count as values, since they need every mode to be real. With every imaginary mode, which is 0.2% of all, taken as a real one of the same size, the sums over the zone give a mean frequency of 225 cm⁻¹, a zero-point energy of 41.8 meV per atom, and at 298 K an entropy of 34.3 and a heat capacity of 21.8 J/(K·mol of atoms). The lowest gap in the spectrum runs from 108 to 115 cm⁻¹.", "The remaining notes are on the crystal's structure and ground state.", "Another structure of this formula, one built by analogy with a form of Ag₂SiS₃, in space group Pnnm, lies 7 meV per atom below the crystal."]}, "run_times": {"this_property": ["Our DFT code, r²SCAN+rVV10 single point (12 atoms, 128 k-points): 26 s on 4 vCPUs (AMD EPYC).", "Our DFT code, r²SCAN+rVV10 single point, 89 runs: from 10 s (12 atoms, 128 k-points) to 34 s (24 atoms, 64 k-points) on 16 vCPUs (AMD EPYC), summing to 33 min.", "Our DFT code, r²SCAN DFPT permittivity and Born charges with their ground state (12 atoms, 75 k-points, further k-points of its own for the field's response): 45 s on 16 vCPUs (Intel Xeon).", "phonopy, phonon spectrum and thermal properties from given force constants (12 atoms): 4 s on 4 vCPUs (Intel Xeon).", "phonopy, phonon density of states from given force constants (12 atoms): 1 s on 4 vCPUs (Intel Xeon).", "phonopy, phonon dispersion from given force constants (12 atoms): 2 s on 4 vCPUs (Intel Xeon).", "Together these used 9.0 vCPU-hours."]}}